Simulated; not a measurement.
{"formula": "CaCdBr4", "space_group": "C2/m", "property": "spin–orbit splittings at the band edges", "method": {"name": "r²SCAN with spin–orbit coupling", "program": "dft", "known_error": "In our tests on 11 semiconductors with no atom heavier than tellurium, r²SCAN's split-off energies were typically 5% under the measured ones (in Carrier and Wei, arXiv:cond-mat/0403409), while its gaps are usually too narrow, and its spin splittings have had only one test against measurement (Sakano et al., arXiv:1205.3005)."}, "notes": ["The bands, and so the gap, were made self-consistent with spin–orbit coupling, with no atom moved.", "The crystal has an inversion, which with time reversal keeps every level twofold, so no band's spins are split.", "The remaining notes are on the crystal's structure and ground state.", "The gap of a halide in r²SCAN+rVV10 is typically 25 to 35% too narrow, by our tests."], "structure": {"cell": {"a": 14.422, "b": 4.097, "c": 7.068, "beta": 119.14}, "sites": [["Ca", "2a", 0, 0, 0], ["Cd", "2d", 0, 0.5, 0.5], ["Br", "4i", 0.1248, 0, 0.4682], ["Br", "4i", 0.3744, 0, 0.0514]], "relaxed_in": "r²SCAN+rVV10", "starting_structure": "a calculated one from the Alexandria database"}, "values": {"r²SCAN_gap_without_the_coupling_eV": 3.63, "r²SCAN_gap_with_the_coupling_eV": 3.52, "valence_top_at": "Γ", "conduction_bottom_at": "Γ", "valence_spin_splitting_meV": 0, "valence_spin_splitting_coefficient_α_eV_Å": 0, "conduction_spin_splitting_meV": 0, "conduction_spin_splitting_coefficient_α_eV_Å": 0}, "ground_state": {"method": "r²SCAN+rVV10", "program": "dft", "energy_above_hull_meV_per_atom": 12, "magnetic_order": "none"}, "notes_on_the_results": {"notes": ["Without the coupling, neither edge is a threefold level that lies clear of the other bands, so no split-off energy is given."]}, "run_times": {"this_property": ["r²SCAN single point, 2 runs (6 atoms): 4 s (48 k-points) and 13 s (225 k-points) on 4 vCPUs (Intel Xeon).", "r²SCAN single point with band energies, 2 runs (6 atoms, 48 k-points): 8 s (bands at 13 k-points) and 14 s (bands at 104 k-points) on 4 vCPUs (Intel Xeon).", "r²SCAN+SOC single point with band energies (6 atoms, 48 k-points, with a search for the band edges over many further k-points): 7 s on 16 vCPUs (Intel Xeon).", "Together these used 4.5 vCPU-minutes."]}}